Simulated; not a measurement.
{"formula": "Ba2AuZn3Al4", "space_group": "P-4m2", "property": "electric field gradients and quadrupole couplings", "method": {"name": "r²SCAN", "program": "dft", "known_error": "In our tests on 74 crystals, 83 quadrupole couplings of various elements lay typically 10% from the measured ones, and within 25% four times in five, though small ones can be far off."}, "notes": ["Spin–orbit coupling is left out, which can move the gradients at and beside Au. In our tests it moved some heavy elements' by next to nothing, and Bi's in Bi₂Se₃ by over half."], "caution": "Some of these results are doubtful; see the notes after them.", "structure": {"cell": {"a": 4.517, "c": 11.09}, "sites": [["Ba", "2g", 0, 0.5, 0.2484], ["Au", "1a", 0, 0, 0], ["Zn", "1b", 0.5, 0.5, 0], ["Zn", "2g", 0, 0.5, 0.6297], ["Al", "1c", 0.5, 0.5, 0.5], ["Al", "1d", 0, 0, 0.5], ["Al", "2g", 0, 0.5, 0.8816]], "relaxed_in": "r²SCAN", "starting_structure": "a calculated one from the Alexandria database"}, "values": {"sites": null}, "ground_state": {"method": "r²SCAN", "program": "dft", "energy_above_hull_meV_per_atom": 57, "magnetic_order": "none"}, "notes_on_the_results": {"notes": ["The gradients are for atoms at rest. Vzz is the tensor's principal value of largest size, in 10²¹ V/m², and η its asymmetry. C_Q is the size of eQVzz/h, for ¹⁹⁷Au, which has spin 3/2 and Q = +547 mb (Stone, IAEA, INDC(NDS)-0833, 2021). A site's number counts its element's sites in the structure's order. None is given as a value, since a gradient at Au didn't settle.", "The gradient at Au didn't settle, since its Vzz of about +0.38 changes by 0.46 on a coarser mesh of k-points.", "Vzz at other sites: Ba +1.58, Zn1 −2.37, Zn2 +0.65, Al1 −1.63, Al2 −1.43, Al3 +0.64.", "At another element's site that isn't called unsure, a coarser mesh of k-points may change the gradient by up to a quarter, or by 0.04 × 10²¹ V/m² where it is small."]}, "run_times": {"this_property": ["r²SCAN single point with electric field gradients (10 atoms, 1,690 k-points, 800 eV cutoff): 55 s on 16 vCPUs (AMD EPYC).", "r²SCAN single point with electric field gradients (10 atoms, 784 k-points, 800 eV cutoff): 2.3 min on 4 vCPUs (AMD EPYC).", "Together these used 24 vCPU-minutes."]}}